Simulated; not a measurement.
{"formula": "LiMg3Rh2", "space_group": "P-3m1", "property": "relaxed structure and formation energy", "method": {"name": "r²SCAN", "program": "dft", "known_error": "On alloys and other crystals with few anions or none in our tests, it missed measured formation enthalpies by 0.05 eV per atom and volumes by 1.5% on average. Its competing phases and elements may have used any of our builds. Put on one zero, their energies agreed within 0.13 meV per atom in nine of ten, but about one magnetic run in fifty ended in another state."}, "notes": ["A learned potential took the relaxation's first steps, and DFT finished it. No distortion of lower symmetry was looked for, except any that an order of spins or orbitals brings, so the crystal may be unstable against one.", "The hull is built from a list of measured and predicted phases of these elements, in the same method. Most of those were relaxed by a learned potential and then loosely by DFT, which in a few left the potential's cell as it was.", "In our tests the cohesive energies of 22 transition metals missed by 0.4 eV per atom on average, and a compound carries its elements' errors in proportion.", "The states at the Fermi level are averaged over about 0.1 eV.", "A label such as Mg1 counts that element's sites, in the structure's order.", "The formation energy is relative to bcc Li, hcp Mg and fcc Rh.", "Our list of phases has no other structure of this formula, so none was compared."], "values": {"formation_energy_eV_per_atom": -0.397, "energy_above_hull_meV_per_atom": 22, "cohesive_energy_eV_per_atom": 3.33, "band_gap_eV": 0.0, "states_at_fermi_level_per_eV_per_atom": 0.32, "unenhanced_sommerfeld_coefficient_mJ_per_K2_per_mol_of_atoms": 0.75, "density_g_per_cm3": 5.11, "volume_Å3_per_atom": 15.47, "magnetic_order": "none", "dimensions_of_bonding": 3, "is_polar": false, "nearest_neighbours_Å": {"Mg–Rh": 2.63, "Li–Mg": 2.72}, "neighbours": {"Li": "8 Mg at 2.72 to 2.76 Å and 6 Rh (3 at 3.11 and 3 at 3.15 Å)", "Mg1": "5 Rh (1 at 2.63, 3 at 2.69 and 1 at 2.80 Å), 3 Li at 2.74 Å and 6 Mg (3 at 3.13 and 3 at 3.18 Å)", "Mg2": "7 Rh (1 at 2.67, 3 at 2.70 and 3 at 2.75 Å), 1 Li at 2.75 Å and 6 Mg (3 at 3.07 and 3 at 3.13 Å)", "Mg3": "4 Rh (1 at 2.67 and 3 at 2.73 Å), 4 Li (3 at 2.72 and 1 at 2.76 Å) and 6 Mg (3 at 3.17 and 3 at 3.18 Å)", "Rh1": "8 Mg (6 at 2.73 and 2 at 2.80 Å) and 6 Li at 3.15 Å", "Rh2": "8 Mg (2 at 2.63 and 6 at 2.70 Å) and 6 Rh at 3.15 Å", "Rh3": "8 Mg (2 at 2.67, 3 at 2.69 and 3 at 2.75 Å), 3 Li at 3.11 Å and 3 Rh at 3.15 Å"}, "lowest_mixture_of_other_formulas": [{"formula": "LiMg4Rh3", "space_group": "P4/mmm", "share_of_atoms": 0.667, "formation_energy_eV_per_atom": -0.448, "structure_is_by_analogy": true}, {"formula": "LiMg2Rh", "space_group": "Fm-3m", "share_of_atoms": 0.333, "formation_energy_eV_per_atom": -0.362, "structure_is_from": "the Materials Project"}], "energy_above_that_mixture_meV_per_atom": 22}, "structure": {"cell": {"a": 4.443, "c": 10.859}, "sites": [["Li", "2d", "1/3", "2/3", 0.1689], ["Mg", "2c", 0, 0, 0.2577], ["Mg", "2d", "1/3", "2/3", 0.4224], ["Mg", "2d", "1/3", "2/3", 0.9146], ["Rh", "1a", 0, 0, 0], ["Rh", "1b", 0, 0, 0.5], ["Rh", "2d", "1/3", "2/3", 0.6685]], "relaxed_in": "r²SCAN", "before_relaxation": {"source": "a calculated one from the Alexandria database", "space_group": "P-3m1", "cell": {"a": 4.474, "c": 10.95}, "sites": [["Li", "2d", "1/3", "2/3", 0.1691], ["Mg", "2c", 0, 0, 0.2571], ["Mg", "2d", "1/3", "2/3", 0.4227], ["Mg", "2d", "1/3", "2/3", 0.9156], ["Rh", "1a", 0, 0, 0], ["Rh", "1b", 0, 0, 0.5], ["Rh", "2d", "1/3", "2/3", 0.6697]]}}, "notes_on_the_results": {"notes": ["The relaxed crystal is itself among the listed phases, one from Alexandria.", "No lower state came from starting with parallel or opposed spins."]}, "run_times": {"relaxation_and_ground_state": ["The learned potential PET-MAD, first guess at the structure, which DFT may not use (12 atoms): 14 s on 4 vCPUs (Intel Xeon).", "r²SCAN single point, 12 runs: from 9 s (12 atoms, 243 k-points, spin-polarised, light settings) to 2.3 min (24 atoms, 128 k-points, spin-polarised, light settings) on 4 vCPUs, summing to 6.7 min.", "r²SCAN relaxation (12 atoms, 243 k-points, 4 steps): 10 s on 4 vCPUs (Intel Xeon 6975P-C).", "r²SCAN single point with band energies (12 atoms, 243 k-points, bands at 139 k-points): 20 s on 4 vCPUs (Intel Xeon 6975P-C).", "Together these used 30 vCPU-minutes."]}}